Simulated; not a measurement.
{"formula": "Ge2SiS6", "space_group": "Ibam", "property": "spin–orbit splittings at the band edges", "method": {"name": "r²SCAN with spin–orbit coupling", "program": "dft", "known_error": "In our tests on 11 semiconductors with no atom heavier than tellurium, r²SCAN's split-off energies were typically 5% under the measured ones (in Carrier and Wei, arXiv:cond-mat/0403409), while its gaps are usually too narrow, and its spin splittings have had only one test against measurement (Sakano et al., arXiv:1205.3005)."}, "notes": ["The bands, and so the gap, were made self-consistent with spin–orbit coupling, with no atom moved.", "The crystal has an inversion, which with time reversal keeps every level twofold, so no band's spins are split.", "Coordinates of k are in the reciprocal axes of the conventional cell.", "The remaining notes are on the crystal's structure and ground state.", "The gap in r²SCAN is typically 20 to 30% too narrow, by our tests."], "structure": {"cell": {"a": 5.983, "b": 12.7, "c": 11.409}, "sites": [["Ge", "8j", 0.0898, 0.1688, 0], ["Si", "4a", 0, 0, 0.25], ["S", "8j", 0.2175, 0.3344, 0], ["S", "16k", 0.2416, 0.0902, 0.1565]], "relaxed_in": "r²SCAN", "starting_structure": "a calculated one from the Alexandria database"}, "values": {"r²SCAN_gap_without_the_coupling_eV": 1.99, "r²SCAN_gap_with_the_coupling_eV": 1.99, "valence_top_at": "zone-boundary point k = (0, 1, 0)", "conduction_bottom_at": "near k = (0.31, 0.01, 0)", "valence_spin_splitting_meV": 0, "valence_spin_splitting_coefficient_α_eV_Å": 0, "conduction_spin_splitting_meV": 0, "conduction_spin_splitting_coefficient_α_eV_Å": 0}, "ground_state": {"method": "r²SCAN", "program": "dft", "energy_above_hull_meV_per_atom": 52, "magnetic_order": "none"}, "notes_on_the_results": {"notes": ["Without the coupling, neither edge is a threefold level that lies clear of the other bands, so no split-off energy is given.", "The remaining notes are on the crystal's structure and ground state.", "The crystal's relaxation began in space group C2/c with 18 atoms in the primitive cell, and ended within 0.03 Å of the higher symmetry of space group Ibam."]}, "run_times": {"this_property": ["r²SCAN+SOC single point with band energies (18 atoms, 24 k-points, with a search for the band edges): 5.6 min on 16 vCPUs (AMD EPYC)."]}}